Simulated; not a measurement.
{"formula": "Cu2HfSe3", "space_group": "C2/m", "property": "point defect", "of": {"defect": "Nb on Hf's site"}, "method": {"name": "HSE06 supercell at one k-point, with the atoms held where r²SCAN left them after a search in PBEsol, and corrected for its size", "program": "VASP 6.6.1, with our DFT code for the band gap and the permittivities, and pydefect 0.10.1 for the correction"}, "notes": ["Charges from +1 to −3 were calculated, in a supercell of 48 atoms whose images lie 10.3 Å apart. There, at one mean-value k-point, away from Γ, VASP relaxed 21 defect structures with PBEsol, and then, with r²SCAN, the best at each charge that the defect held. A relaxation stops, often at its first step in the second functional, once it is predicted to gain under 4 meV more in the first or 8 meV in the second, and that gain is counted. One that runs out of steps may have up to 50 meV left. The size correction (after Kumagai and Oba) uses a static permittivity of 10 to 22 by axis.", "Where Nb has a partly filled d or f shell, its levels are less sure, since its structures and spins come from semilocal functionals, and a hybrid too can misplace such a shell.", "Only the nearest neighbours are listed, so longer bonds may be left out.", "The remaining notes are on the crystal's structure and ground state.", "r²SCAN puts Cu's and Ag's filled d levels too high, so such a compound's gap is typically 0.6 to 1.1 eV too narrow, and can close."], "values": {"host_band_gap_eV": 1.27, "stable_charges": [1, 0], "transition_levels": [{"charges": "+1/0", "above_valence_band_eV": 0.42, "below_conduction_band_eV": 0.85}]}, "structure": {"cell": {"a": 19.151, "b": 3.855, "c": 6.842, "beta": 96.83}, "sites": [["Cu", "4i", 0.045, 0, 0.1596], ["Cu", "4i", 0.2906, 0, 0.5587], ["Hf", "4i", 0.3524, 0, 0.9525], ["Se", "4i", 0.0848, 0, 0.8328], ["Se", "4i", 0.2459, 0, 0.2153], ["Se", "4i", 0.4161, 0, 0.6451]], "relaxed_in": "r²SCAN", "starting_structure": "a calculated one, made by putting other elements into a structure from the Materials Project or the Crystallography Open Database and relaxing it with the learned potential PET-OMat"}, "ground_state": {"method": "r²SCAN", "program": "our DFT code", "energy_above_hull_meV_per_atom": 0, "magnetic_order": "none"}, "notes_on_the_results": {"notes": ["VASP then ran HSE06 on four of the defect's structures and on the perfect cell, with the atoms held. Those are the states that were stable in r²SCAN or might become so, with any other spin that lay lowest in PBEsol but that neither of the two could hold, and the hybrid hasn't tested any other charge. The valence-band top is the perfect cell's highest level, moved by r²SCAN's step from its k-point to the true top, and the gap of 1.3 eV is HSE06's by our DFT code. These values leave out spin–orbit coupling, which narrows the ground state's gap by 0.04 eV.", "As the Fermi level rises through the gap, the defect's charge goes from +1 to 0. (+1/0) lies 0.42 eV above the valence-band top and 0.85 eV below the conduction-band bottom. No negative state was found to be stable in the gap (though the crossing (0/−1) lies only 0.13 eV inside the conduction band).", "Counting from the valence-band top, the study from r²SCAN's energies, in the same gap, has (+1/0) at 0.62 eV.", "At a charge of +1, it has 6 Se at 2.47 to 2.87 Å and 3 Cu at 2.81 to 2.85 Å, where Hf had 6 Se at 2.55 to 2.87 Å and 3 Cu at 2.81 to 2.92 Å. At a charge of 0, with one unpaired electron and 86% of the atoms' spin on one Nb, it has 6 Se at 2.47 to 2.88 Å and 3 Cu at 2.77 to 2.89 Å, where Hf had 6 Se at 2.55 to 2.87 Å and 3 Cu at 2.81 to 2.92 Å."], "on_the_method": {"known_error": "Twenty donors' levels were 0.13 eV from measured ones on average, but the eight deeper than 0.1 eV were 0.3 off and the worst 1.2."}}, "run_times": {"this_property": ["Our DFT code, r²SCAN single point (12 atoms, 36 k-points): 31 s on 4 vCPUs (Intel Xeon).", "Our DFT code, HSE06 single point with band energies (12 atoms, 64 k-points, bands at 3 k-points): 5.1 min on 16 vCPUs (Intel Xeon).", "Our DFT code, r²SCAN single point with band energies (12 atoms, 100 k-points, bands at 4 k-points): 23 s on 4 vCPUs (Intel Xeon).", "Our DFT code, r²SCAN DFPT Γ-point phonons, permittivity and Born charges with their ground state (12 atoms, 135 k-points, 600-point k-mesh for the density and further k-points of its own for the field's response): 11 min on 16 vCPUs (Intel Xeon).", "pydefect, finite-size charge corrections, 32 runs: 2 to 3 s each on 4 vCPUs, summing to 68 s.", "Its runs, timed or not, include those on the perfect crystal, and the semilocal search for the defect's structures."]}}